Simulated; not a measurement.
{"formula": "K3Pm2DyTe6", "space_group": "C2/m", "property": "relaxed structure and formation energy", "method": {"name": "r²SCAN+rVV10", "program": "our DFT code"}, "notes": ["A learned potential took the relaxation's first steps, and DFT finished it. No distortion of lower symmetry was looked for, except any that an order of spins or orbitals brings, so the crystal may be unstable against one.", "The values with spin–orbit coupling rest on a further run, with no atom moved. All the others leave it out. In our tests on six compounds, our DFT code and VASP differed by 0.01 eV per atom on average in the coupling's effect on the formation energy.", "The hull is built from a list of measured and predicted phases of these elements, in the same method. Most of those were relaxed by a learned potential and then loosely by DFT, which in a few left the potential's cell as it was.", "The density takes Pm's mass number as 145.", "A label such as K1 counts that element's sites, in the structure's order.", "The formation energy is relative to bcc K, double hcp Pm, hcp Dy (taken without spin, though weak 5d moments would lower that metal by about 20 meV per atom in r²SCAN with 4f frozen) and trigonal Te.", "Our list of phases has no other structure of this formula, so none was compared.", "Pm and Dy are calculated as trivalent, with their 4f electrons held in the core, so those moments and levels are left out. Their PAW files are pslibrary's, regenerated with an added f projector that was set by agreement with VASP.", "Holding 4f in the core leaves false steps in formation energy from one lanthanide to the next. The energy above the hull mostly cancels these steps. A frozen 4f shell overstates the lanthanides' contraction. In our r²SCAN tests against measured cells, insulators' volumes were typically 2% too large with Pr or Nd and 1 to 2% too small with Dy to Tm, against 0.5% too large with Y, La or Lu.", "Promethium has no stable isotope, so this crystal is radioactive.", "The gap in r²SCAN+rVV10 is typically 20 to 30% too narrow, by our tests.", "With spin–orbit coupling a gap in r²SCAN+rVV10 is usually too narrow, so it needn't be nearer the real one than the gap without.", "Its values with spin–orbit coupling are our DFT code's without it, plus the changes that VASP finds in r²SCAN, since our DFT code can't add it with our PAW files that hold 4f electrons in the core."], "values": {"formation_energy_eV_per_atom": -1.667, "energy_above_hull_meV_per_atom": 1, "band_gap_eV": 1.51, "gap_is_direct": false, "least_direct_gap_eV": 2.09, "density_g_per_cm3": 5.15, "volume_Å3_per_atom": 35.87, "magnetic_order_without_4f_moments": "none", "formation_energy_with_spin_orbit_eV_per_atom": -1.653, "band_gap_with_spin_orbit_eV": 1.22, "least_direct_gap_with_spin_orbit_eV": 1.97, "dimensions_of_bonding": 3, "is_polar": false, "nearest_neighbours_Å": {"Dy–Te": 3.1, "Pm–Te": 3.16, "K–Te": 3.47}, "neighbours": {"K1": "6 Te (4 at 3.47 and 2 at 3.52 Å) [KTe₆ octahedron, angles 80 to 100°]", "K2": "6 Te (2 at 3.47, 2 at 3.48 and 2 at 3.50 Å) [KTe₆ octahedron, angles 79 to 100°]", "Pm": "6 Te at 3.16 Å [PmTe₆ octahedron, angles 86 to 93°]", "Dy": "6 Te at 3.10 Å [DyTe₆ octahedron]", "Te1": "1 Dy at 3.10 Å, 2 Pm at 3.16 Å and 3 K (2 at 3.48 and 1 at 3.52 Å)", "Te2": "1 Dy at 3.10 Å, 2 Pm at 3.16 Å and 3 K (2 at 3.47 and 1 at 3.50 Å)"}, "lowest_mixture_of_other_formulas": [{"formula": "KPmTe2", "space_group": "R-3m", "share_of_atoms": 0.667, "formation_energy_eV_per_atom": -1.674, "structure_is_by_analogy": true}, {"formula": "KDyTe2", "space_group": "R-3m", "share_of_atoms": 0.333, "formation_energy_eV_per_atom": -1.656, "structure_is_by_analogy": true}], "energy_above_that_mixture_meV_per_atom": 1}, "structure": {"cell": {"a": 7.83, "b": 13.563, "c": 8.517, "beta": 107.85}, "sites": [["K", "2a", 0, 0, 0], ["K", "4g", 0, 0.3313, 0], ["Pm", "4h", 0, 0.1664, 0.5], ["Dy", "2d", 0, 0.5, 0.5], ["Te", "4i", 0.2448, 0, 0.7156], ["Te", "8j", 0.2352, 0.3363, 0.7148]], "relaxed_in": "r²SCAN+rVV10", "before_relaxation": {"source": "a calculated one from the Alexandria database", "space_group": "C2/m", "cell": {"a": 7.899, "b": 13.682, "c": 8.66, "beta": 107.72}, "sites": [["K", "2a", 0, 0, 0], ["K", "4g", 0, 0.3314, 0], ["Pm", "4h", 0, 0.1664, 0.5], ["Dy", "2d", 0, 0.5, 0.5], ["Te", "4i", 0.2434, 0, 0.7121], ["Te", "8j", 0.2342, 0.3362, 0.7115]]}}, "notes_on_the_results": {"notes": ["Through its 6 Te, Pm shares edges with 3 Pm and 3 Dy. Through its 6 Te, Dy shares edges with 6 Pm. That count leaves out K.", "No moments survive from a start with parallel spins.", "The band gap is indirect, from Γ to the zone-boundary point k = (0, 1, 0). The least direct gap lies at a point near k = (0, 0.84, 0). Here k is in the reciprocal axes of the conventional cell.", "In VASP's r²SCAN, the gap with spin–orbit coupling is 1.26 eV, against 1.55 eV without it. Its band edges weren't searched for again with spin–orbit coupling, so its gap with that may be too wide."], "on_the_method": {"known_error": "On compounds with a large volume per atom in our tests, it missed measured formation enthalpies by 0.06 eV per atom and volumes by 1.7% on average. Its competing phases and elements may have used any of our builds. Put on one zero, their energies agreed within 0.13 meV per atom in nine of ten, but about one magnetic run in fifty ended in another state."}}, "run_times": {"relaxation_and_ground_state": ["The learned potential PET-OMat, first guess at the structure, which DFT may not use (12 atoms): 9 s on 4 vCPUs (Intel Xeon).", "Our DFT code, r²SCAN+rVV10 single point (12 atoms, 3×3×3 k-mesh, spin-polarised): 72 s on 4 vCPUs (Intel Xeon).", "Our DFT code, r²SCAN+rVV10 relaxation, 2 runs (12 atoms): 13 s (3×3×3 k-mesh, 6 steps) and 13 s (100 k-points, 2 steps) on 16 vCPUs (Intel Xeon).", "Our DFT code, r²SCAN+rVV10 single point with band energies, 3 runs (12 atoms, 3×3×3 k-mesh): from 11 s (bands at 31 k-points) to 14 s (bands at 81 k-points) on 16 vCPUs (Intel Xeon), summing to 37 s."]}}